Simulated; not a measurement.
{"formula": "TmYAg2Se4", "space_group": "Cmm2", "property": "orbital make-up of the electronic states", "method": {"name": "r²SCAN, with Löwdin's projections of the states", "program": "our DFT code", "known_error": "In our tests on 61 crystals, our DFT code and VASP agreed within 0.05 eV on a centre and 1 point on a share nine times in ten, but another choice of orbitals often changes a share by 10 to 60% of itself, and typically moves a centre by 0.1 eV, or by 0.3 for an early metal's d and 0.7 for a metal's p."}, "notes": ["Our DFT code projects the states on free atoms' orbitals, made orthogonal by Löwdin's method, and our own script averages over energy, so counts and shares are approximate.", "A shell's centre is the mean energy of the middle 80% of its filled states, over all its element's atoms, and its marks are the means around their 10% and 90% points. Its count includes its share of the bonds, so a formally empty shell has one too.", "The shares of the highest filled and the lowest empty state are means over any states that are degenerate with them. Those within 0.3 eV can differ, since a flatter band nearby can outweigh that state.", "The rest of the states lies in shells that aren't named, such as most elements' outer s, or in no orbital, as between the atoms. At the lowest empty state it is so large that the named shells are a poor description. Most metals' empty p shells aren't projected on, so their neighbours' counts and shares take in part of that weight.", "The d shells of Tm and Y are wide enough to take in part of the neighbours' states, so their weight in the filled states can be too high.", "These states are calculated without spin–orbit coupling, which would split Se 4p.", "The remaining notes are on the crystal's structure and ground state.", "Tm is calculated as trivalent, with its 4f electrons held in the core, so their moment and levels are left out. Its PAW file is pslibrary's, regenerated with an added f projector that was set by agreement with VASP.", "Tm's empty 4f level may really lie below the conduction band, and narrow the gap.", "r²SCAN puts Cu's and Ag's filled d levels too high, so such a compound's gap is typically 0.6 to 1.1 eV too narrow, and can close."], "structure": {"cell": {"a": 9.537, "b": 9.544, "c": 4.245}, "sites": [["Ag", "4c", 0.25, 0.25, 0], ["Tm", "2a", 0, 0, 0.2154], ["Y", "2b", 0, 0.5, 0.786], ["Se", "4d", 0.2959, 0, 0.2799], ["Se", "4e", 0, 0.1989, 0.7238]], "relaxed_in": "r²SCAN", "starting_structure": "a calculated one from the Open Quantum Materials Database"}, "values": {"filled_shells": {"Ag 4d": {"electrons_per_atom": 9.8, "centre_eV": -3.8, "lower_mark_eV": -4.7, "upper_mark_eV": -2.0}, "Tm 5d": {"electrons_per_atom": 1.8, "centre_eV": null, "lower_mark_eV": null, "upper_mark_eV": -1.4}, "Y 4d": {"electrons_per_atom": 1.8, "centre_eV": null, "lower_mark_eV": null, "upper_mark_eV": -1.4}, "Se 4p": {"electrons_per_atom": 4.8, "centre_eV": -2.84, "lower_mark_eV": -4.7, "upper_mark_eV": -0.9}}, "shares_within_0.3_eV_of_the_valence_band_top_percent": {"Se 4p": 77, "Ag 4d": 19, "the rest": 3}, "shares_within_0.3_eV_of_the_conduction_band_bottom_percent": {"Y 4d": 47, "Tm 5d": 13, "Se 4p": 6, "Ag 4d": 1, "the rest": 32}, "shares_of_the_highest_filled_state_percent": {"Se 4p": 80, "Ag 4d": 18, "the rest": 2}, "shares_of_the_lowest_empty_state_percent": {"Y 4d": 29, "Tm 5d": 12, "Se 4p": 7, "Ag 4d": 1, "the rest": 50}}, "ground_state": {"method": "r²SCAN", "program": "our DFT code", "energy_above_hull_meV_per_atom": 0, "magnetic_order_without_4f_moments": "none"}, "notes_on_the_results": {"notes": ["Part of Tm 5d lies far down, among the s bands, which pull its lower mark down to −12.0 eV, and can pull its centre too, which comes out at −3.91 eV, so neither is given as a value.", "Part of Y 4d lies far down, among the s bands, which pull its lower mark down to −11.2 eV, and can pull its centre too, which comes out at −3.64 eV, so neither is given as a value.", "Energies are from the valence-band top, and states are counted down to −12 eV, or −17 for Tm 5d, Y 4d and Se 4p. A shell may have gaps between its marks, so its centre is a mean and needn't be a level. Weight in a distant band can pull a mark far out, and the centre too."]}, "run_times": {"this_property": ["Our DFT code, r²SCAN single point with density of states (8 atoms, 96 k-points, 1,053-point k-mesh for the density of states): 1.7 min on 16 vCPUs (Intel Xeon)."]}}